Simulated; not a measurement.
{"material": "amorphous Dy₀.₇Si₀.₃O₁.₆₅ on 4H-SiC", "family": "amorphous insulators on GaN and silicon carbide", "design": {"channel": "4H-SiC", "host": "Dy", "guest": "Si", "share": 0.3, "nitrogen": 0}, "what": "one periodic stack of amorphous Dy₀.₇Si₀.₃O₁.₆₅ and 4H-SiC(0001), with two interfaces", "formula": "Dy26C120H24O73Si131", "method": "Quenched from the melt with the learned potential PET-MAD, and partly relaxed in r²SCAN (our DFT code) with the channel's inner planes held. The barriers use this stack's line-up, HSE06 edges for the channel, and dielectric-dependent PBE0 edges for the vibrating glass. The channel is two mirrored halves, whose backs are capped with hydrogen and face each other across a gap.", "check_against_measurements": {"summary": "Barriers for holes were compared with 18 photoemission values from three groups, mostly of simple oxides on GaN. A change of insulator within one group's values was 0.63 eV off, against 1.03 eV for predicting no change, but among the metal oxides alone it was hardly better than predicting no change. Barriers for electrons failed the same check (1.6 eV off, no better than no change), and oxynitrides, the interface's own dipole and the other properties are unchecked.", "properties": {"barrier for holes": {"bar": "missed, with an error in a change of 0.63 eV, where 0.5 was allowed and predicting no change gives 1.03", "least_change_taken_as_resolved": "0.65 eV"}}, "failed": {"barrier for electrons": "an error in a change of 1.63 eV, against a bar of 0.50 and 1.60 for predicting no change"}}, "known_limit": "Against 12 measured cases on GaN and SiC, ten of this method's conduction edges were within about 0.8 eV, as often high as low. MgO's was about 3 eV too low, and that of an oxide of Al and Ti 1.5 eV too high. So a change in the barrier for electrons between insulators was no better than predicting none. Where our DFT code holds a lanthanide's 4f shell in the core, it uses pslibrary's PAW files with an added f projector. That projector was set by agreement with VASP, so a repeat in VASP isn't wholly independent.", "caveats": ["The learned potential treated Dy as Y. DFT has Dy with its 4f shell in the core, so the edges leave out any 4f levels.", "By our own rule, a cell is partly crystallised if its cations' strongest Bragg peak is over half a perfect crystal's. Glassy ones have 0.15 to 0.4 of it, and some lie between.", "The hybrid's gaps of these glasses can miss those of real films by about 2 eV either way. Silica's is 9.9 eV against a measured 8.9 (Afanas'ev and Stesmans, 2000), and MgO's barriers on GaN are 2.3 eV for holes and 0.1 for electrons, against a measured 1.2 and 2.8 (Supardan and colleagues, 2019)."], "quench_ps": 13.8, "partly_crystallised": false, "strongest_bragg_peak_of_the_cations": 0.205, "barriers_ev": {"electrons": 0.899, "holes": 2.465}, "r2scan_gap_at_one_k_point_ev": 2.752, "largest_force_left_ev_angstrom": 0.066, "structure_from_learned_potential": {"lattice_angstrom": [[9.228, 5.328, 0.0], [-9.228, 5.328, 0.0], [0.0, 0.0, 46.039]], "sites_fractional": [["Si", 0.9971, 0.5, 0.596], ["Si", 0.1638, 0.8322, 0.5955], ["Si", 0.0011, 0.9983, 0.5958], ["Si", 0.1643, 0.3339, 0.5956], ["Si", 0.3336, 0.6697, 0.5971], ["Si", 0.3345, 0.1705, 0.5966], ["Si", 0.5074, 0.5046, 0.5957], ["Si", 0.6647, 0.8347, 0.5966], ["Si", 0.5019, 0.002, 0.5951], ["Si", 0.6669, 0.3354, 0.5942], ["Si", 0.8363, 0.6759, 0.5943], ["Si", 0.834, 0.169, 0.5937], ["C", 0.1663, 0.6669, 0.5824], ["C", 0.3334, 0.0007, 0.5831], ["C", 0.1663, 0.1674, 0.5823], ["C", 0.3354, 0.5022, 0.5832], ["C", 0.4989, 0.835, 0.582], ["C", 0.5011, 0.335, 0.5816], ["C", 0.6685, 0.6716, 0.5812], ["C", 0.8344, 0.001, 0.5826], ["C", 0.6667, 0.1683, 0.5808], ["C", 0.8321, 0.5037, 0.582], ["C", 0.003, 0.8366, 0.5804], ["C", 0.9994, 0.3349, 0.5812], ["Si", 0.1668, 0.6667, 0.5411], ["Si", 0.3331, 0.9999, 0.5411], ["Si", 0.1665, 0.1666, 0.541], ["Si", 0.3338, 0.5006, 0.5414], ["Si", 0.4994, 0.8333, 0.5409], ["Si", 0.5, 0.3337, 0.5406], ["Si", 0.6667, 0.6675, 0.5406], ["Si", 0.8336, 0.9999, 0.5409], ["Si", 0.6664, 0.1668, 0.5401], ["Si", 0.833, 0.5007, 0.5407], ["Si", 0.0007, 0.834, 0.5401], ["Si", 0.0001, 0.3337, 0.5404], ["C", 0.1667, 0.5, 0.527], ["C", 0.3333, 0.8333, 0.527], ["C", 0.1667, 1.0, 0.527], ["C", 0.3333, 0.3333, 0.527], ["C", 0.5, 0.6667, 0.527], ["C", 0.5, 0.1667, 0.527], ["C", 0.6667, 0.5, 0.527], ["C", 0.8333, 0.8333, 0.527], ["C", 0.6667, 1.0, 0.527], ["C", 0.8333, 0.3333, 0.527], ["C", 0.0, 0.6667, 0.527], ["C", 0.0, 0.1667, 0.527], ["Si", 0.1667, 0.5, 0.4859], ["Si", 0.3333, 0.8333, 0.4859], ["Si", 0.1667, 1.0, 0.4859], ["Si", 0.3333, 0.3333, 0.4859], ["Si", 0.5, 0.6667, 0.4859], ["Si", 0.5, 0.1667, 0.4859], ["Si", 0.6667, 0.5, 0.4859], ["Si", 0.8333, 0.8333, 0.4859], ["Si", 0.6667, 1.0, 0.4859], ["Si", 0.8333, 0.3333, 0.4859], ["Si", 0.0, 0.6667, 0.4859], ["Si", 0.0, 0.1667, 0.4859], ["C", 0.1667, 0.6667, 0.4722], ["C", 0.3333, 0.0, 0.4722], ["C", 0.1667, 0.1667, 0.4722], ["C", 0.3333, 0.5, 0.4722], ["C", 0.5, 0.8333, 0.4722], ["C", 0.5, 0.3333, 0.4722], ["C", 0.6667, 0.6667, 0.4722], ["C", 0.8333, 0.0, 0.4722], ["C", 0.6667, 0.1667, 0.4722], ["C", 0.8333, 0.5, 0.4722], ["C", 0.0, 0.8333, 0.4722], ["C", 0.0, 0.3333, 0.4722], ["Si", 0.1667, 0.6667, 0.4312], ["Si", 0.3333, 0.0, 0.4312], ["Si", 0.1667, 0.1667, 0.4312], ["Si", 0.3333, 0.5, 0.4312], ["Si", 0.5, 0.8333, 0.4312], ["Si", 0.5, 0.3333, 0.4312], ["Si", 0.6667, 0.6667, 0.4312], ["Si", 0.8333, 0.0, 0.4312], ["Si", 0.6667, 0.1667, 0.4312], ["Si", 0.8333, 0.5, 0.4312], ["Si", 0.0, 0.8333, 0.4312], ["Si", 0.0, 0.3333, 0.4312], ["C", 1.0, 0.5, 0.4176], ["C", 0.1667, 0.8333, 0.4176], ["C", 0.0, 0.0, 0.4176], ["C", 0.1667, 0.3333, 0.4176], ["C", 0.3333, 0.6667, 0.4176], ["C", 0.3333, 0.1667, 0.4176], ["C", 0.5, 0.5, 0.4176], ["C", 0.6667, 0.8333, 0.4176], ["C", 0.5, 1.0, 0.4176], ["C", 0.6667, 0.3333, 0.4176], ["C", 0.8333, 0.6667, 0.4176], ["C", 0.8333, 0.1667, 0.4176], ["Si", 1.0, 0.5, 0.3765], ["Si", 0.1667, 0.8333, 0.3765], ["Si", 0.0, 0.0, 0.3765], ["Si", 0.1667, 0.3333, 0.3765], ["Si", 0.3333, 0.6667, 0.3765], ["Si", 0.3333, 0.1667, 0.3765], ["Si", 0.5, 0.5, 0.3765], ["Si", 0.6667, 0.8333, 0.3765], ["Si", 0.5, 1.0, 0.3765], ["Si", 0.6667, 0.3333, 0.3765], ["Si", 0.8333, 0.6667, 0.3765], ["Si", 0.8333, 0.1667, 0.3765], ["C", 0.1667, 0.6667, 0.3628], ["C", 0.3333, 0.0, 0.3628], ["C", 0.1667, 0.1667, 0.3628], ["C", 0.3333, 0.5, 0.3628], ["C", 0.5, 0.8333, 0.3628], ["C", 0.5, 0.3333, 0.3628], ["C", 0.6667, 0.6667, 0.3628], ["C", 0.8333, 0.0, 0.3628], ["C", 0.6667, 0.1667, 0.3628], ["C", 0.8333, 0.5, 0.3628], ["C", 0.0, 0.8333, 0.3628], ["C", 0.0, 0.3333, 0.3628], ["H", 0.1667, 0.6667, 0.3395], ["H", 0.3333, 0.0, 0.3395], ["H", 0.1667, 0.1667, 0.3395], ["H", 0.3333, 0.5, 0.3395], ["H", 0.5, 0.8333, 0.3395], ["H", 0.5, 0.3333, 0.3395], ["H", 0.6667, 0.6667, 0.3395], ["H", 0.8333, 0.0, 0.3395], ["H", 0.6667, 0.1667, 0.3395], ["H", 0.8333, 0.5, 0.3395], ["H", 0.0, 0.8333, 0.3395], ["H", 0.0, 0.3333, 0.3395], ["Si", 0.0043, 0.504, 0.0012], ["Si", 0.1671, 0.8305, 0.9978], ["Si", 0.0017, 0.0044, 0.9994], ["Si", 0.1698, 0.3372, 0.9997], ["Si", 0.3399, 0.6674, 0.0005], ["Si", 0.3301, 0.1646, 0.9991], ["Si", 0.4988, 0.4951, 0.0003], ["Si", 0.6653, 0.8369, 0.9998], ["Si", 0.4969, 0.0017, 0.0002], ["Si", 0.67, 0.337, 0.002], ["Si", 0.8302, 0.6692, 0.9995], ["Si", 0.835, 0.1703, 0.9991], ["C", 0.1717, 0.6692, 0.0133], ["C", 0.3292, 0.9983, 0.013], ["C", 0.1669, 0.1691, 0.0133], ["C", 0.3355, 0.5, 0.014], ["C", 0.5009, 0.8367, 0.014], ["C", 0.4991, 0.3304, 0.014], ["C", 0.6636, 0.6674, 0.0132], ["C", 0.834, 0.0029, 0.0127], ["C", 0.6682, 0.1677, 0.0134], ["C", 0.8365, 0.5051, 0.0139], ["C", 0.0014, 0.8351, 0.0121], ["C", 0.0006, 0.3344, 0.0134], ["Si", 0.1679, 0.6678, 0.0546], ["Si", 0.3319, 0.9993, 0.0543], ["Si", 0.1668, 0.167, 0.0544], ["Si", 0.3337, 0.4999, 0.0548], ["Si", 0.5001, 0.8338, 0.0548], ["Si", 0.4993, 0.3325, 0.0548], ["Si", 0.666, 0.6669, 0.0545], ["Si", 0.8335, 0.0007, 0.0543], ["Si", 0.6672, 0.1665, 0.0547], ["Si", 0.834, 0.5013, 0.0549], ["Si", 0.0008, 0.8339, 0.054], ["Si", 0.9999, 0.333, 0.0546], ["C", 0.1667, 0.5, 0.0682], ["C", 0.3333, 0.8333, 0.0682], ["C", 0.1667, 1.0, 0.0682], ["C", 0.3333, 0.3333, 0.0682], ["C", 0.5, 0.6667, 0.0682], ["C", 0.5, 0.1667, 0.0682], ["C", 0.6667, 0.5, 0.0682], ["C", 0.8333, 0.8333, 0.0682], ["C", 0.6667, 1.0, 0.0682], ["C", 0.8333, 0.3333, 0.0682], ["C", 0.0, 0.6667, 0.0682], ["C", 0.0, 0.1667, 0.0682], ["Si", 0.1667, 0.5, 0.1094], ["Si", 0.3333, 0.8333, 0.1094], ["Si", 0.1667, 1.0, 0.1094], ["Si", 0.3333, 0.3333, 0.1094], ["Si", 0.5, 0.6667, 0.1094], ["Si", 0.5, 0.1667, 0.1094], ["Si", 0.6667, 0.5, 0.1094], ["Si", 0.8333, 0.8333, 0.1094], ["Si", 0.6667, 1.0, 0.1094], ["Si", 0.8333, 0.3333, 0.1094], ["Si", 0.0, 0.6667, 0.1094], ["Si", 0.0, 0.1667, 0.1094], ["C", 0.1667, 0.6667, 0.1231], ["C", 0.3333, 0.0, 0.1231], ["C", 0.1667, 0.1667, 0.1231], ["C", 0.3333, 0.5, 0.1231], ["C", 0.5, 0.8333, 0.1231], ["C", 0.5, 0.3333, 0.1231], ["C", 0.6667, 0.6667, 0.1231], ["C", 0.8333, 0.0, 0.1231], ["C", 0.6667, 0.1667, 0.1231], ["C", 0.8333, 0.5, 0.1231], ["C", 0.0, 0.8333, 0.1231], ["C", 0.0, 0.3333, 0.1231], ["Si", 0.1667, 0.6667, 0.1641], ["Si", 0.3333, 0.0, 0.1641], ["Si", 0.1667, 0.1667, 0.1641], ["Si", 0.3333, 0.5, 0.1641], ["Si", 0.5, 0.8333, 0.1641], ["Si", 0.5, 0.3333, 0.1641], ["Si", 0.6667, 0.6667, 0.1641], ["Si", 0.8333, 0.0, 0.1641], ["Si", 0.6667, 0.1667, 0.1641], ["Si", 0.8333, 0.5, 0.1641], ["Si", 0.0, 0.8333, 0.1641], ["Si", 0.0, 0.3333, 0.1641], ["C", 1.0, 0.5, 0.1776], ["C", 0.1667, 0.8333, 0.1776], ["C", 0.0, 0.0, 0.1776], ["C", 0.1667, 0.3333, 0.1776], ["C", 0.3333, 0.6667, 0.1776], ["C", 0.3333, 0.1667, 0.1776], ["C", 0.5, 0.5, 0.1776], ["C", 0.6667, 0.8333, 0.1776], ["C", 0.5, 1.0, 0.1776], ["C", 0.6667, 0.3333, 0.1776], ["C", 0.8333, 0.6667, 0.1776], ["C", 0.8333, 0.1667, 0.1776], ["Si", 1.0, 0.5, 0.2188], ["Si", 0.1667, 0.8333, 0.2188], ["Si", 0.0, 0.0, 0.2188], ["Si", 0.1667, 0.3333, 0.2188], ["Si", 0.3333, 0.6667, 0.2188], ["Si", 0.3333, 0.1667, 0.2188], ["Si", 0.5, 0.5, 0.2188], ["Si", 0.6667, 0.8333, 0.2188], ["Si", 0.5, 1.0, 0.2188], ["Si", 0.6667, 0.3333, 0.2188], ["Si", 0.8333, 0.6667, 0.2188], ["Si", 0.8333, 0.1667, 0.2188], ["C", 0.1667, 0.6667, 0.2325], ["C", 0.3333, 0.0, 0.2325], ["C", 0.1667, 0.1667, 0.2325], ["C", 0.3333, 0.5, 0.2325], ["C", 0.5, 0.8333, 0.2325], ["C", 0.5, 0.3333, 0.2325], ["C", 0.6667, 0.6667, 0.2325], ["C", 0.8333, 0.0, 0.2325], ["C", 0.6667, 0.1667, 0.2325], ["C", 0.8333, 0.5, 0.2325], ["C", 0.0, 0.8333, 0.2325], ["C", 0.0, 0.3333, 0.2325], ["H", 0.1667, 0.6667, 0.2557], ["H", 0.3333, 0.0, 0.2557], ["H", 0.1667, 0.1667, 0.2557], ["H", 0.3333, 0.5, 0.2557], ["H", 0.5, 0.8333, 0.2557], ["H", 0.5, 0.3333, 0.2557], ["H", 0.6667, 0.6667, 0.2557], ["H", 0.8333, 0.0, 0.2557], ["H", 0.6667, 0.1667, 0.2557], ["H", 0.8333, 0.5, 0.2557], ["H", 0.0, 0.8333, 0.2557], ["H", 0.0, 0.3333, 0.2557], ["O", 0.4492, 0.2438, 0.7562], ["O", 0.6573, 0.8451, 0.964], ["O", 0.53, 0.5099, 0.6307], ["Dy", 0.3439, 0.4512, 0.6603], ["O", 0.0843, 0.9765, 0.7669], ["O", 0.8526, 0.7043, 0.6295], ["O", 0.1967, 0.2576, 0.6851], ["O", 0.3281, 0.1644, 0.9636], ["O", 0.8311, 0.9818, 0.6866], ["O", 0.2576, 0.4252, 0.8549], ["Si", 0.448, 0.0976, 0.7437], ["Dy", 0.125, 0.6228, 0.6648], ["O", 0.5877, 0.6372, 0.7686], ["O", 0.1517, 0.3289, 0.6308], ["Dy", 0.9216, 0.0873, 0.8169], ["O", 0.7607, 0.4453, 0.8656], ["Dy", 0.8023, 0.3117, 0.7166], ["Dy", 0.3198, 0.151, 0.6771], ["O", 0.6705, 0.3188, 0.631], ["O", 0.3697, 0.9729, 0.7687], ["O", 0.9591, 0.4328, 0.7541], ["O", 0.3366, 0.4549, 0.7472], ["Dy", 0.0761, 0.4671, 0.8548], ["O", 0.1708, 0.3429, 0.9643], ["Si", 0.0106, 0.8384, 0.6506], ["Dy", 0.6402, 0.4266, 0.823], ["O", 0.5178, 0.9776, 0.8651], ["O", 0.8993, 0.2457, 0.8432], ["O", 0.4112, 0.3235, 0.8221], ["Dy", 0.508, 0.302, 0.9381], ["O", 0.0146, 0.5083, 0.9657], ["O", 0.7982, 0.9319, 0.8575], ["Dy", 0.58, 0.9195, 0.7637], ["O", 0.9141, 0.8508, 0.8216], ["O", 0.825, 0.1151, 0.9012], ["Si", 0.4149, 0.5782, 0.7719], ["O", 0.0104, 0.385, 0.6922], ["O", 0.0374, 0.7069, 0.7691], ["O", 0.3323, 0.6138, 0.6864], ["Dy", 0.8521, 0.3828, 0.9344], ["O", 0.4843, 0.3881, 0.6861], ["Dy", 0.1967, 0.6282, 0.9334], ["O", 0.0003, 0.9786, 0.6316], ["Si", 0.4709, 0.0102, 0.8324], ["O", 0.783, 0.5088, 0.7862], ["Si", 0.7777, 0.5647, 0.8905], ["Si", 0.9465, 0.5351, 0.779], ["Dy", 0.0936, 0.8487, 0.7212], ["O", 0.3514, 0.5224, 0.8047], ["O", 0.6526, 0.8352, 0.6312], ["Si", 0.7516, 0.8397, 0.7068], ["O", 0.6398, 0.2175, 0.9141], ["O", 0.0025, 0.0123, 0.9634], ["Dy", 0.1835, 0.5225, 0.7256], ["O", 0.9113, 0.5972, 0.9127], ["O", 0.8213, 0.6773, 0.9642], ["Dy", 0.0329, 0.1995, 0.9333], ["O", 0.1418, 0.8235, 0.6317], ["O", 0.6547, 0.6954, 0.6858], ["O", 0.787, 0.9675, 0.7821], ["O", 0.2478, 0.6878, 0.8466], ["O", 0.6812, 0.8407, 0.9069], ["Dy", 0.5468, 0.4564, 0.7308], ["Dy", 0.8612, 0.7982, 0.7745], ["Dy", 0.5383, 0.6528, 0.9349], ["O", 0.5861, 0.1862, 0.8285], ["O", 0.3459, 0.0393, 0.7152], ["O", 0.987, 0.4937, 0.6306], ["O", 0.3555, 0.6625, 0.9649], ["O", 0.8548, 0.8059, 0.7272], ["O", 0.6783, 0.1707, 0.6781], ["O", 0.0312, 0.5339, 0.8089], ["Dy", 0.4505, 0.7273, 0.8592], ["O", 0.1602, 0.6987, 0.7112], ["Dy", 0.9858, 0.8275, 0.9377], ["O", 0.7359, 0.4634, 0.7112], ["Dy", 0.9913, 0.1794, 0.6664], ["O", 0.3412, 0.179, 0.6313], ["O", 0.3615, 0.6968, 0.7659], ["Dy", 0.2713, 0.1111, 0.7909], ["O", 0.3331, 0.6764, 0.6329], ["Si", 0.2913, 0.3744, 0.8243], ["O", 0.0471, 0.4172, 0.9086], ["O", 0.8459, 0.7256, 0.8754], ["Dy", 0.5326, 0.8151, 0.6689], ["Dy", 0.6339, 0.0073, 0.9347], ["O", 0.681, 0.347, 0.9665], ["O", 0.1576, 0.8123, 0.9611], ["Dy", 0.7114, 0.5383, 0.6656], ["Si", 0.6738, 0.1747, 0.644], ["O", 0.1058, 0.9549, 0.6774], ["O", 0.6362, 0.6474, 0.8385], ["O", 0.4958, 0.4781, 0.9645], ["O", 0.9554, 0.6975, 0.6743], ["O", 0.9809, 0.9953, 0.905], ["O", 0.4936, 0.8924, 0.8132], ["O", 0.6129, 0.1257, 0.7415], ["O", 0.529, 0.0249, 0.6317], ["O", 0.4932, 0.0067, 0.9651], ["Dy", 0.2393, 0.7607, 0.8002], ["Si", 0.7949, 0.7777, 0.8465], ["O", 0.6254, 0.5125, 0.9078], ["O", 0.8377, 0.1768, 0.9615], ["O", 0.3837, 0.6731, 0.9053], ["O", 0.1519, 0.2313, 0.8102], ["Si", 0.8273, 0.9673, 0.8926], ["Dy", 0.7117, 0.2023, 0.869], ["O", 0.8177, 0.1726, 0.6302], ["O", 0.3074, 0.9771, 0.8253], ["O", 0.6186, 0.8547, 0.7212]]}, "structure_after_r2scan": {"lattice_angstrom": [[9.228, 5.328, 0.0], [-9.228, 5.328, 0.0], [0.0, 0.0, 46.039]], "sites_fractional": [["Si", 0.9963, 0.4968, 0.596], ["Si", 0.1642, 0.8306, 0.5952], ["Si", 1.0, 0.9948, 0.5954], ["Si", 0.1607, 0.3284, 0.5962], ["Si", 0.3352, 0.6697, 0.5966], ["Si", 0.3329, 0.169, 0.5967], ["Si", 0.5082, 0.5025, 0.5959], ["Si", 0.6654, 0.833, 0.5959], ["Si", 0.501, 0.0003, 0.5948], ["Si", 0.6664, 0.3323, 0.5938], ["Si", 0.8351, 0.6719, 0.5943], ["Si", 0.833, 0.166, 0.5942], ["C", 0.1661, 0.665, 0.5825], ["C", 0.3326, 0.9997, 0.5832], ["C", 0.1651, 0.1645, 0.5822], ["C", 0.3341, 0.4991, 0.584], ["C", 0.4997, 0.8342, 0.5817], ["C", 0.5004, 0.3327, 0.5817], ["C", 0.6684, 0.6693, 0.5812], ["C", 0.8345, 0.9996, 0.5824], ["C", 0.6668, 0.1662, 0.5807], ["C", 0.8318, 0.5012, 0.582], ["C", 0.0019, 0.8331, 0.5805], ["C", 0.9982, 0.3323, 0.5815], ["Si", 0.1666, 0.6663, 0.5411], ["Si", 0.3329, 0.9997, 0.5411], ["Si", 0.1662, 0.1661, 0.541], ["Si", 0.3335, 0.4998, 0.5416], ["Si", 0.4997, 0.8332, 0.5408], ["Si", 0.4998, 0.3332, 0.5407], ["Si", 0.6668, 0.6671, 0.5405], ["Si", 0.8338, 1.0, 0.5409], ["Si", 0.6666, 0.1664, 0.54], ["Si", 0.8329, 0.5004, 0.5407], ["Si", 0.0005, 0.8334, 0.5401], ["Si", 0.9998, 0.3331, 0.5406], ["C", 0.1667, 0.5, 0.527], ["C", 0.3333, 0.8333, 0.527], ["C", 0.1667, 1.0, 0.527], ["C", 0.3333, 0.3333, 0.527], ["C", 0.5, 0.6667, 0.527], ["C", 0.5, 0.1667, 0.527], ["C", 0.6667, 0.5, 0.527], ["C", 0.8333, 0.8333, 0.527], ["C", 0.6667, 1.0, 0.527], ["C", 0.8333, 0.3333, 0.527], ["C", 0.0, 0.6667, 0.527], ["C", 0.0, 0.1667, 0.527], ["Si", 0.1667, 0.5, 0.4859], ["Si", 0.3333, 0.8333, 0.4859], ["Si", 0.1667, 1.0, 0.4859], ["Si", 0.3333, 0.3333, 0.4859], ["Si", 0.5, 0.6667, 0.4859], ["Si", 0.5, 0.1667, 0.4859], ["Si", 0.6667, 0.5, 0.4859], ["Si", 0.8333, 0.8333, 0.4859], ["Si", 0.6667, 1.0, 0.4859], ["Si", 0.8333, 0.3333, 0.4859], ["Si", 0.0, 0.6667, 0.4859], ["Si", 0.0, 0.1667, 0.4859], ["C", 0.1667, 0.6667, 0.4722], ["C", 0.3333, 0.0, 0.4722], ["C", 0.1667, 0.1667, 0.4722], ["C", 0.3333, 0.5, 0.4722], ["C", 0.5, 0.8333, 0.4722], ["C", 0.5, 0.3333, 0.4722], ["C", 0.6667, 0.6667, 0.4722], ["C", 0.8333, 0.0, 0.4722], ["C", 0.6667, 0.1667, 0.4722], ["C", 0.8333, 0.5, 0.4722], ["C", 0.0, 0.8333, 0.4722], ["C", 0.0, 0.3333, 0.4722], ["Si", 0.1667, 0.6667, 0.4312], ["Si", 0.3333, 0.0, 0.4312], ["Si", 0.1667, 0.1667, 0.4312], ["Si", 0.3333, 0.5, 0.4312], ["Si", 0.5, 0.8333, 0.4312], ["Si", 0.5, 0.3333, 0.4312], ["Si", 0.6667, 0.6667, 0.4312], ["Si", 0.8333, 0.0, 0.4312], ["Si", 0.6667, 0.1667, 0.4312], ["Si", 0.8333, 0.5, 0.4312], ["Si", 0.0, 0.8333, 0.4312], ["Si", 0.0, 0.3333, 0.4312], ["C", 1.0, 0.5, 0.4176], ["C", 0.1667, 0.8333, 0.4176], ["C", 0.0, 0.0, 0.4176], ["C", 0.1667, 0.3333, 0.4176], ["C", 0.3333, 0.6667, 0.4176], ["C", 0.3333, 0.1667, 0.4176], ["C", 0.5, 0.5, 0.4176], ["C", 0.6667, 0.8333, 0.4176], ["C", 0.5, 1.0, 0.4176], ["C", 0.6667, 0.3333, 0.4176], ["C", 0.8333, 0.6667, 0.4176], ["C", 0.8333, 0.1667, 0.4176], ["Si", 1.0, 0.5, 0.3765], ["Si", 0.1667, 0.8333, 0.3765], ["Si", 0.0, 0.0, 0.3765], ["Si", 0.1667, 0.3333, 0.3765], ["Si", 0.3333, 0.6667, 0.3765], ["Si", 0.3333, 0.1667, 0.3765], ["Si", 0.5, 0.5, 0.3765], ["Si", 0.6667, 0.8333, 0.3765], ["Si", 0.5, 1.0, 0.3765], ["Si", 0.6667, 0.3333, 0.3765], ["Si", 0.8333, 0.6667, 0.3765], ["Si", 0.8333, 0.1667, 0.3765], ["C", 0.1667, 0.6667, 0.3628], ["C", 0.3333, 0.0, 0.3628], ["C", 0.1667, 0.1667, 0.3628], ["C", 0.3333, 0.5, 0.3628], ["C", 0.5, 0.8333, 0.3628], ["C", 0.5, 0.3333, 0.3628], ["C", 0.6667, 0.6667, 0.3628], ["C", 0.8333, 0.0, 0.3628], ["C", 0.6667, 0.1667, 0.3628], ["C", 0.8333, 0.5, 0.3628], ["C", 0.0, 0.8333, 0.3628], ["C", 0.0, 0.3333, 0.3628], ["H", 0.1667, 0.6667, 0.3395], ["H", 0.3333, 0.0, 0.3395], ["H", 0.1667, 0.1667, 0.3395], ["H", 0.3333, 0.5, 0.3395], ["H", 0.5, 0.8333, 0.3395], ["H", 0.5, 0.3333, 0.3395], ["H", 0.6667, 0.6667, 0.3395], ["H", 0.8333, 0.0, 0.3395], ["H", 0.6667, 0.1667, 0.3395], ["H", 0.8333, 0.5, 0.3395], ["H", 0.0, 0.8333, 0.3395], ["H", 0.0, 0.3333, 0.3395], ["Si", 0.0026, 0.5024, 0.0011], ["Si", 0.1662, 0.8295, 0.9976], ["Si", 0.0013, 0.0026, 0.9995], ["Si", 0.1686, 0.3362, 0.9996], ["Si", 0.339, 0.6662, 0.0006], ["Si", 0.3295, 0.1642, 0.9988], ["Si", 0.4981, 0.4943, 0.0004], ["Si", 0.6649, 0.8366, 0.9996], ["Si", 0.4955, 0.0006, 0.0001], ["Si", 0.6693, 0.3359, 0.0017], ["Si", 0.8288, 0.6682, 0.9995], ["Si", 0.8339, 0.1685, 0.9993], ["C", 0.1706, 0.6678, 0.0131], ["C", 0.3283, 0.9976, 0.0129], ["C", 0.1663, 0.1682, 0.0132], ["C", 0.3345, 0.4988, 0.014], ["C", 0.5002, 0.836, 0.0139], ["C", 0.4991, 0.3298, 0.0139], ["C", 0.6629, 0.6672, 0.0131], ["C", 0.8338, 0.0018, 0.0127], ["C", 0.6672, 0.1667, 0.0133], ["C", 0.8354, 0.5041, 0.0138], ["C", 0.0006, 0.8338, 0.0122], ["C", 0.9995, 0.3334, 0.0133], ["Si", 0.1678, 0.6675, 0.0545], ["Si", 0.3316, 0.9991, 0.0542], ["Si", 0.1667, 0.1669, 0.0543], ["Si", 0.3335, 0.4995, 0.0548], ["Si", 0.4999, 0.8336, 0.0547], ["Si", 0.4993, 0.3323, 0.0547], ["Si", 0.6657, 0.6668, 0.0544], ["Si", 0.8334, 0.0005, 0.0543], ["Si", 0.667, 0.1663, 0.0546], ["Si", 0.8338, 0.5011, 0.0548], ["Si", 0.0007, 0.8336, 0.054], ["Si", 0.9996, 0.3327, 0.0545], ["C", 0.1667, 0.5, 0.0682], ["C", 0.3333, 0.8333, 0.0682], ["C", 0.1667, 1.0, 0.0682], ["C", 0.3333, 0.3333, 0.0682], ["C", 0.5, 0.6667, 0.0682], ["C", 0.5, 0.1667, 0.0682], ["C", 0.6667, 0.5, 0.0682], ["C", 0.8333, 0.8333, 0.0682], ["C", 0.6667, 1.0, 0.0682], ["C", 0.8333, 0.3333, 0.0682], ["C", 0.0, 0.6667, 0.0682], ["C", 0.0, 0.1667, 0.0682], ["Si", 0.1667, 0.5, 0.1094], ["Si", 0.3333, 0.8333, 0.1094], ["Si", 0.1667, 1.0, 0.1094], ["Si", 0.3333, 0.3333, 0.1094], ["Si", 0.5, 0.6667, 0.1094], ["Si", 0.5, 0.1667, 0.1094], ["Si", 0.6667, 0.5, 0.1094], ["Si", 0.8333, 0.8333, 0.1094], ["Si", 0.6667, 1.0, 0.1094], ["Si", 0.8333, 0.3333, 0.1094], ["Si", 0.0, 0.6667, 0.1094], ["Si", 0.0, 0.1667, 0.1094], ["C", 0.1667, 0.6667, 0.1231], ["C", 0.3333, 0.0, 0.1231], ["C", 0.1667, 0.1667, 0.1231], ["C", 0.3333, 0.5, 0.1231], ["C", 0.5, 0.8333, 0.1231], ["C", 0.5, 0.3333, 0.1231], ["C", 0.6667, 0.6667, 0.1231], ["C", 0.8333, 0.0, 0.1231], ["C", 0.6667, 0.1667, 0.1231], ["C", 0.8333, 0.5, 0.1231], ["C", 0.0, 0.8333, 0.1231], ["C", 0.0, 0.3333, 0.1231], ["Si", 0.1667, 0.6667, 0.1641], ["Si", 0.3333, 0.0, 0.1641], ["Si", 0.1667, 0.1667, 0.1641], ["Si", 0.3333, 0.5, 0.1641], ["Si", 0.5, 0.8333, 0.1641], ["Si", 0.5, 0.3333, 0.1641], ["Si", 0.6667, 0.6667, 0.1641], ["Si", 0.8333, 0.0, 0.1641], ["Si", 0.6667, 0.1667, 0.1641], ["Si", 0.8333, 0.5, 0.1641], ["Si", 0.0, 0.8333, 0.1641], ["Si", 0.0, 0.3333, 0.1641], ["C", 1.0, 0.5, 0.1776], ["C", 0.1667, 0.8333, 0.1776], ["C", 0.0, 0.0, 0.1776], ["C", 0.1667, 0.3333, 0.1776], ["C", 0.3333, 0.6667, 0.1776], ["C", 0.3333, 0.1667, 0.1776], ["C", 0.5, 0.5, 0.1776], ["C", 0.6667, 0.8333, 0.1776], ["C", 0.5, 1.0, 0.1776], ["C", 0.6667, 0.3333, 0.1776], ["C", 0.8333, 0.6667, 0.1776], ["C", 0.8333, 0.1667, 0.1776], ["Si", 1.0, 0.5, 0.2188], ["Si", 0.1667, 0.8333, 0.2188], ["Si", 0.0, 0.0, 0.2188], ["Si", 0.1667, 0.3333, 0.2188], ["Si", 0.3333, 0.6667, 0.2188], ["Si", 0.3333, 0.1667, 0.2188], ["Si", 0.5, 0.5, 0.2188], ["Si", 0.6667, 0.8333, 0.2188], ["Si", 0.5, 1.0, 0.2188], ["Si", 0.6667, 0.3333, 0.2188], ["Si", 0.8333, 0.6667, 0.2188], ["Si", 0.8333, 0.1667, 0.2188], ["C", 0.1667, 0.6667, 0.2325], ["C", 0.3333, 0.0, 0.2325], ["C", 0.1667, 0.1667, 0.2325], ["C", 0.3333, 0.5, 0.2325], ["C", 0.5, 0.8333, 0.2325], ["C", 0.5, 0.3333, 0.2325], ["C", 0.6667, 0.6667, 0.2325], ["C", 0.8333, 0.0, 0.2325], ["C", 0.6667, 0.1667, 0.2325], ["C", 0.8333, 0.5, 0.2325], ["C", 0.0, 0.8333, 0.2325], ["C", 0.0, 0.3333, 0.2325], ["H", 0.1667, 0.6667, 0.2557], ["H", 0.3333, 0.0, 0.2557], ["H", 0.1667, 0.1667, 0.2557], ["H", 0.3333, 0.5, 0.2557], ["H", 0.5, 0.8333, 0.2557], ["H", 0.5, 0.3333, 0.2557], ["H", 0.6667, 0.6667, 0.2557], ["H", 0.8333, 0.0, 0.2557], ["H", 0.6667, 0.1667, 0.2557], ["H", 0.8333, 0.5, 0.2557], ["H", 0.0, 0.8333, 0.2557], ["H", 0.0, 0.3333, 0.2557], ["O", 0.4392, 0.2002, 0.75], ["O", 0.6583, 0.847, 0.9637], ["O", 0.5334, 0.5072, 0.631], ["Dy", 0.3393, 0.4098, 0.6589], ["O", 0.0898, 0.942, 0.7611], ["O", 0.8516, 0.6948, 0.6301], ["O", 0.1971, 0.2285, 0.6864], ["O", 0.3276, 0.1652, 0.9634], ["O", 0.8061, 0.9432, 0.6884], ["O", 0.2132, 0.3364, 0.8538], ["Si", 0.4411, 0.052, 0.7397], ["Dy", 0.1407, 0.6209, 0.6616], ["O", 0.5635, 0.5447, 0.7785], ["O", 0.1415, 0.312, 0.6315], ["Dy", 0.9051, 0.0687, 0.8164], ["O", 0.7342, 0.441, 0.8636], ["Dy", 0.7956, 0.2826, 0.7174], ["Dy", 0.3185, 0.1197, 0.6766], ["O", 0.6707, 0.3145, 0.6305], ["O", 0.3716, 0.9378, 0.7667], ["O", 0.9571, 0.402, 0.7551], ["O", 0.3398, 0.4371, 0.7449], ["Dy", 0.0895, 0.4439, 0.855], ["O", 0.1675, 0.3425, 0.9642], ["Si", 0.0047, 0.8237, 0.6501], ["Dy", 0.6222, 0.4337, 0.8184], ["O", 0.515, 0.9817, 0.8654], ["O", 0.8917, 0.2356, 0.8423], ["O", 0.3937, 0.2807, 0.8189], ["Dy", 0.508, 0.3034, 0.9379], ["O", 0.0109, 0.5055, 0.9655], ["O", 0.7957, 0.927, 0.8572], ["Dy", 0.5827, 0.8937, 0.7647], ["O", 0.9077, 0.8317, 0.822], ["O", 0.8245, 0.1173, 0.9005], ["Si", 0.4034, 0.5296, 0.7747], ["O", 0.9885, 0.3174, 0.6943], ["O", 0.0483, 0.6811, 0.7692], ["O", 0.3204, 0.5736, 0.6831], ["Dy", 0.8511, 0.3767, 0.934], ["O", 0.4843, 0.353, 0.6851], ["Dy", 0.1946, 0.6217, 0.9338], ["O", 0.9967, 0.969, 0.6312], ["Si", 0.4755, 0.0057, 0.8313], ["O", 0.7947, 0.4933, 0.7873], ["Si", 0.7638, 0.5561, 0.8901], ["Si", 0.9539, 0.5103, 0.78], ["Dy", 0.0815, 0.8047, 0.7188], ["O", 0.2976, 0.4509, 0.8026], ["O", 0.6581, 0.8326, 0.6307], ["Si", 0.7389, 0.7983, 0.7082], ["O", 0.6387, 0.2171, 0.9136], ["O", 0.0022, 0.0076, 0.9634], ["Dy", 0.1684, 0.4675, 0.7215], ["O", 0.8961, 0.5815, 0.9119], ["O", 0.8184, 0.6762, 0.9642], ["Dy", 0.0284, 0.1919, 0.934], ["O", 0.1441, 0.8209, 0.6318], ["O", 0.6485, 0.66, 0.6853], ["O", 0.7905, 0.9367, 0.7806], ["O", 0.2724, 0.66, 0.8452], ["O", 0.6679, 0.8431, 0.905], ["Dy", 0.5427, 0.4235, 0.7297], ["Dy", 0.8814, 0.7775, 0.7747], ["Dy", 0.5365, 0.654, 0.9357], ["O", 0.5818, 0.1802, 0.8265], ["O", 0.3377, 0.9832, 0.7114], ["O", 0.9854, 0.488, 0.6308], ["O", 0.3552, 0.6611, 0.965], ["O", 0.8431, 0.7625, 0.7277], ["O", 0.6643, 0.1697, 0.6779], ["O", 0.0421, 0.5142, 0.8096], ["Dy", 0.4808, 0.7519, 0.8622], ["O", 0.1432, 0.6471, 0.7094], ["Dy", 0.9817, 0.821, 0.9374], ["O", 0.7394, 0.4446, 0.7111], ["Dy", 0.987, 0.136, 0.6673], ["O", 0.3349, 0.1811, 0.6317], ["O", 0.3889, 0.6746, 0.7725], ["Dy", 0.2717, 0.0751, 0.7871], ["O", 0.3397, 0.6846, 0.6323], ["Si", 0.2591, 0.3093, 0.8224], ["O", 0.049, 0.412, 0.9084], ["O", 0.8391, 0.7212, 0.8765], ["Dy", 0.5307, 0.7759, 0.6676], ["Dy", 0.6329, 0.0105, 0.9346], ["O", 0.6803, 0.3447, 0.9661], ["O", 0.1541, 0.8095, 0.961], ["Dy", 0.7149, 0.5108, 0.6652], ["Si", 0.6701, 0.168, 0.6439], ["O", 0.0886, 0.9404, 0.6777], ["O", 0.6255, 0.6487, 0.8403], ["O", 0.496, 0.4778, 0.9647], ["O", 0.9613, 0.6834, 0.6738], ["O", 0.9692, 0.9856, 0.9057], ["O", 0.5167, 0.895, 0.8145], ["O", 0.6077, 0.0848, 0.7382], ["O", 0.5241, 0.023, 0.6311], ["O", 0.4905, 0.0051, 0.965], ["Dy", 0.2507, 0.7315, 0.8007], ["Si", 0.7904, 0.7703, 0.8472], ["O", 0.6164, 0.5134, 0.9083], ["O", 0.8359, 0.1725, 0.9615], ["O", 0.3806, 0.6679, 0.9057], ["O", 0.1299, 0.1642, 0.8067], ["Si", 0.8218, 0.9673, 0.8923], ["Dy", 0.7087, 0.2118, 0.867], ["O", 0.8136, 0.1638, 0.6309], ["O", 0.3069, 0.9504, 0.8231], ["O", 0.603, 0.7944, 0.7252]]}, "definitions": "The barrier for holes is the channel's valence edge less the insulator's, and that for electrons is the insulator's conduction edge less the channel's. By our own rule, the glass's valence edge passes over one filled level for every 20 anions, which in oxides usually puts it 0.2 to 0.7 eV under the highest, and with nitrogen can put it further. Its conduction edge passes over up to as many empty levels that are spread over fewer than ten atoms.", "run_times": ["r²SCAN and HSE06 on the channel's crystal in our DFT code (8 atoms): 8 s on 16 vCPUs (Intel Xeon).", "melt, quench and vibrations of the glass with PET-MAD, 6 runs (106 atoms): 1,782 to 1,989 s each on 4 vCPUs (AMD EPYC).", "r²SCAN relaxation of the glass in our DFT code, 6 runs (106 atoms): 130 to 614 s each on 16 vCPUs (AMD EPYC, Intel Xeon).", "levels of the glass in our DFT code, once with HSE06 and twice with dielectric-dependent PBE0, 6 runs (106 atoms): 234 to 644 s each on 16 vCPUs (AMD EPYC, Intel Xeon).", "melt and quench of the insulator on the channel with PET-MAD, 10 runs (278 atoms): 662 to 10,137 s each on 16 vCPUs (AMD EPYC, Intel Xeon).", "r²SCAN relaxation of the stack in our DFT code, 10 runs (374 atoms): 207 to 445 s each on 16 vCPUs (AMD EPYC, Intel Xeon)."]}